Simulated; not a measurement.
{"formula": "Ba4AgAuI2", "space_group": "P2/m", "property": "band gap", "method": {"name": "HSE06, without phonons or spin–orbit coupling, but for the values that name the coupling", "program": "dft", "known_error": "In our tests HSE06 closed several narrow gaps, of up to 0.3 eV, and an optical one of 0.75 eV. A zero can also be false where the real crystal has a lower symmetry."}, "notes": ["The calculation keeps the crystal's symmetry, so it could miss a gap that needs orbitals or charges to order, or atoms to pair.", "The remaining notes are on the crystal's structure and ground state.", "r²SCAN+rVV10 puts Cu's and Ag's filled d levels too high, so such a compound's gap is typically 0.6 to 1.1 eV too narrow, and can close."], "structure": {"cell": {"a": 8.081, "b": 4.662, "c": 9.189, "beta": 107.01}, "sites": [["Ba", "2m", 0.2675, 0, 0.7891], ["Ba", "2n", 0.2429, 0.5, 0.2142], ["Ag", "1a", 0, 0, 0], ["Au", "1e", 0.5, 0.5, 0], ["I", "1f", 0, 0.5, 0.5], ["I", "1g", 0.5, 0, 0.5]], "relaxed_in": "r²SCAN+rVV10", "starting_structure": "a calculated one from the Alexandria database"}, "values": {"band_gap_eV": 0.0, "band_gap_with_spin_orbit_eV": 0.0}, "ground_state": {"method": "r²SCAN+rVV10", "program": "dft", "energy_above_hull_meV_per_atom": 10, "band_gap_eV": 0.0, "band_gap_with_spin_orbit_eV": 0.0, "magnetic_order": "none"}, "notes_on_the_results": {"notes": ["The valence and conduction bands overlap, by at least 0.11 eV.", "When HSE06 is made self-consistent with spin–orbit coupling, any gap is still under 0.05 eV."]}, "run_times": {"this_property": ["HSE06 single point with band energies (8 atoms, 50 k-points, bands at 17 k-points): 36 s on 16 vCPUs (Intel Xeon).", "HSE06 single point (8 atoms, 50 k-points): 12 s on 16 vCPUs (AMD EPYC).", "HSE06+SOC single point with band energies (8 atoms, 50 k-points, bands at 2 k-points): 2.9 min on 32 vCPUs (Intel Xeon).", "Together these used 1.8 vCPU-hours."]}}